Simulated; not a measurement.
{"molecule": "Fe(CO)3(thf)", "what": "The cross section and rate for the ionisation of tricarbonyl(tetrahydrofuran)iron by electrons, with its polarisability, in the gas", "formula": "C7H8FeO4", "ligands": {"CO": "carbonyl", "thf": "tetrahydrofuran"}, "about": "Each species is calculated as one molecule in vacuum, in its lowest form found. Molecules are chosen to fill series, and some have never been made.", "series": ["The ions of M(CO)3(thf), in the gas", "The ions of Fe(CO)3L (L neutral), in the gas"], "method": {"structure": "The lowest form found of the neutral, a triplet, from starts that the learned potential OrbMol-v2 proposed. It was relaxed in ωB97X-D3(BJ), in PySCF.", "cross_section": "The binary-encounter-Bethe (BEB) model of Kim and Rudd (Phys. Rev. A 50, 3954), a formula with no fitted constant, on the binding and kinetic energies of Hartree–Fock orbitals from PySCF 2.15.1. Those are in def2-TZVP. The level with the largest share (89%) of the orbital that ωB97X-D3(BJ)'s ion lacks is moved to ωB97M-V's vertical ionisation energy, as is any that lies above that, and the others keep Hartree–Fock's energies, which are often too deep. The rates depend strongly on those levels, so they're rougher than the peak. It's the total over all the ions that a collision gives, but leaves out excitation followed by autoionisation. Orbitals of like energies are listed together. Atoms beyond Ne have that basis uncontracted, and SBKJC core potentials, after Huo and Kim (Chem. Phys. Lett. 319, 576). Ionisation from those cores is left out.", "on_G₀W₀'s_levels": "The same sum, on ωB97X-D3(BJ)'s orbitals in that basis, with their binding energies from PySCF's G₀W₀ (density-fitted, by analytic continuation), and with no level moved. Each estimates a band of the photoelectron spectrum, without spin–orbit coupling, though beyond about 20 eV a real band often breaks up into satellites. Levels that DFT puts deeper than 40 eV only keep DFT's energies, and are marked so. A level's make-up is Löwdin's, in the free atoms' orbitals. Each spin has levels of its own, which only roughly stand for the ion's multiplets.", "dipole_and_polarisability": "ωB97M-V without its VV10 term, in PySCF, with all electrons in x2c-TZVPPall and diffuse functions. The polarisability is the electronic part alone, from the dipole in small static fields."}, "checks_against_measurements": ["On 1 measured peak cross section of a transition metal's compound, BEB on Hartree–Fock's levels is off by 0.30 Å² (2.0%), but that is too few to judge. BEB on G₀W₀'s levels is off by 9.7%.", "The rates, and the cross sections away from the peak, aren't checked.", "On 23 measured first photoelectron bands of transition metals' compounds (mostly closed shells), G₀W₀ is off by a mean of 0.25 eV (2.6%) and at most 0.7 eV, which passes the limit of 5% that was set beforehand. Their deeper levels aren't checked.", "On 16 measured polarisabilities (of hydrides, halides, three metallocenes and OsO4), ωB97M-V is off by a mean of 0.31 Å³ (3.6%), which passes the limit of 6% that was set beforehand, as do its trends. It had no case like this one, so this counts as unchecked."], "doubts": ["Some of these results are doubtful; see the notes after them."], "vertical_ionisation_energy_eV": {"ωB97M-V": 6.69, "PBE0-D3(BJ)": 6.9, "r²SCAN-D4": 7.34, "B2GP-PLYP-D3(BJ)": 6.61}, "Hartree–Fock_orbitals_[binding_eV,kinetic_eV,electrons]": [[6.5, 58.3, 1, "moved to the ionisation energy"], [7.0, 68.7, 2], [12.6, 95.7, 2], [13.6, 50.0, 1], [13.6, 57.4, 1], [13.9, 30.5, 2], [14.4, 46.5, 1], [14.5, 36.2, 1], [14.8, 35.8, 1], [14.8, 46.9, 1], [14.8, 56.5, 1], [15.1, 61.4, 1], [15.3, 55.1, 4], [15.6, 46.6, 2], [16.0, 55.5, 2], [16.5, 36.7, 2], [16.7, 54.5, 4], [17.2, 54.3, 3], [17.3, 43.0, 1], [17.4, 34.5, 1], [18.1, 52.2, 1], [18.1, 112.2, 1], [18.3, 38.1, 1], [18.3, 171.5, 1], [18.5, 112.6, 1], [18.5, 129.2, 1], [19.3, 116.0, 2], [20.0, 32.6, 1], [20.2, 38.2, 2], [20.9, 69.2, 3], [21.0, 82.6, 2], [21.0, 105.9, 1], [21.9, 55.3, 1], [23.2, 38.7, 2], [23.9, 41.5, 2], [28.5, 40.2, 2], [30.0, 40.1, 2], [39.4, 76.7, 4], [39.7, 66.8, 2], [39.9, 78.1, 2], [68.6, 102.2, 3], [81.6, 106.1, 3], [110.2, 55.8, 1], [121.1, 57.1, 1], [307.7, 436.0, 14], [560.9, 794.4, 8]], "BEB_cross_section_Å²": {"8 eV": 0.321, "10 eV": 0.896, "12 eV": 1.39, "15 eV": 2.23, "20 eV": 5.46, "30 eV": 12.0, "50 eV": 18.5, "70 eV": 20.7, "100 eV": 21.2, "200 eV": 18.2, "500 eV": 11.4, "1000 eV": 7.1}, "its_peak": {"eV": 92, "Å²": 21.3}, "BEB_rate_coefficient_for_Maxwellian_electrons_m³_per_s": {"kT = 2 eV": {"value": 9.6e-16, "with_the_methods'_highest_and_lowest_ionisation_energies": [7.1e-16, 9.8e-16]}, "kT = 3 eV": {"value": 4.7e-15, "with_the_methods'_highest_and_lowest_ionisation_energies": [3.9e-15, 4.8e-15]}, "kT = 5 eV": {"value": 2.4e-14, "with_the_methods'_highest_and_lowest_ionisation_energies": [2.2e-14, 2.4e-14]}, "kT = 10 eV": {"value": 1.2e-13, "with_the_methods'_highest_and_lowest_ionisation_energies": [1.2e-13, 1.2e-13]}}, "on_G₀W₀'s_levels": {"G₀W₀_levels_[binding_eV,kinetic_eV,electrons,make-up]": [[6.6, 110.8, 1, "56% Fe 3d, 21% O 2p"], [6.9, 132.8, 2, "73% Fe 3d"], [7.4, 137.9, 2, "57% Fe 3d"], [7.9, 147.7, 1, "70% Fe 3d"], [8.3, 162.1, 2, "84% Fe 3d"], [11.7, 57.0, 2, "56% O 2p, 21% H 1s"], [13.0, 31.0, 2, "51% C 2p, 48% H 1s"], [13.3, 39.5, 2, "75% C 2p"], [13.5, 36.9, 2, "76% C 2p"], [13.6, 59.3, 2, "35% C 2s, 26% C 2p"], [13.8, 50.3, 2, "44% C 2p, 35% O 2p"], [13.8, 79.2, 1, "27% Fe 3d, 27% O 2p"], [13.8, 80.0, 1, "28% O 2p, 27% Fe 3d"], [14.8, 54.3, 8, "64% O 2p, 29% C 2p"], [15.0, 53.5, 4, "61% O 2p, 33% C 2p"], [15.1, 38.5, 2, "50% C 2p, 28% H 1s"], [15.3, 50.5, 2, "40% O 2p, 30% C 2p"], [15.6, 35.6, 2, "51% C 2p, 22% H 1s"], [16.7, 39.1, 2, "48% C 2p, 24% H 1s"], [17.9, 34.2, 2, "52% C 2p, 22% O 2p"], [17.9, 70.4, 4, "54% O 2p"], [18.1, 38.6, 2, "42% C 2p, 27% O 2p"], [18.4, 55.5, 2, "34% O 2p, 26% C 2s"], [20.7, 39.8, 2, "30% C 2p, 29% C 2s"], [21.1, 41.6, 2, "31% C 2s, 27% C 2p"], [24.8, 41.4, 2, "52% C 2s, 21% H 1s"], [25.8, 41.6, 2, "54% C 2s"], [33.2, 66.3, 2, "58% O 2s"], [33.7, 78.4, 6, "58% O 2s"], [60.7, 102.6, 3, "99% Fe 3p", "DFT's"], [63.7, 103.9, 3, "99% Fe 3p", "DFT's"], [96.1, 55.8, 1, "96% Fe 3s", "DFT's"], [98.9, 56.2, 1, "96% Fe 3s", "DFT's"], [281.5, 435.5, 14, "99% C 1s", "DFT's"], [524.4, 793.7, 8, "100% O 1s", "DFT's"]], "BEB_cross_section_Å²": {"8 eV": 0.259, "10 eV": 0.948, "12 eV": 1.62, "15 eV": 3.15, "20 eV": 8.01, "30 eV": 16.0, "50 eV": 23.4, "70 eV": 25.8, "100 eV": 26.1, "200 eV": 22.2, "500 eV": 13.9, "1000 eV": 8.64}, "its_peak": {"eV": 88, "Å²": 26.2}, "BEB_rate_coefficient_for_Maxwellian_electrons_m³_per_s": {"kT = 2 eV": 1.1e-15, "kT = 3 eV": 6e-15, "kT = 5 eV": 3.3e-14, "kT = 10 eV": 1.6e-13}, "agreement": "Its first level, at 6.63 eV, is 1% below ωB97M-V's vertical ionisation energy. Its peak is 23% above that on Hartree–Fock's levels, and its rate at kT = 3 eV is 26% above theirs."}, "in_ωB97M-V": {"dipole_moment_D": 7.34, "mean_polarisability_Å³": 19.3}, "atoms_in_ωB97X-D3(BJ)_Å": "Fe 0.000 0.000 0.000; C 0.191 -1.384 -1.195; O 0.305 -2.215 -1.978; C -1.553 0.725 -0.667; O -2.508 1.168 -1.124; C 1.207 1.176 -0.739; O 1.942 1.898 -1.245; C 0.867 -1.376 4.013; C -0.681 -1.389 4.055; C -1.104 -1.111 2.607; O 0.045 -0.487 2.005; C 1.197 -1.169 2.533; H 1.264 -0.545 4.613; H 1.310 -2.307 4.394; H -1.060 -0.608 4.729; H -1.083 -2.352 4.404; H -1.946 -0.416 2.499; H -1.330 -2.041 2.056; H 1.319 -2.127 1.997; H 2.072 -0.534 2.340", "notes_on_the_results": {"doubts": ["In the reference determinant of B2GP-PLYP-D3(BJ), Fe(CO)3(thf) is a mixture of spins (⟨S²⟩ is 2.87, against 2.00 for a pure triplet), which makes B2GP-PLYP-D3(BJ) less sure."]}, "run_times": ["ωB97X-D3(BJ) relaxations of a neutral species, with its vibrations, and its single points in four functionals and with spin–orbit coupling, and its ions at that structure, its Hartree–Fock orbitals and its dipole in small fields, in PySCF (20 atoms): 2,074 s on 16 vCPUs (AMD EPYC).", "ωB97X-D3(BJ) single points of a neutral and its cation, with the neutral's Hartree–Fock orbitals and G0W0 levels, in PySCF (20 atoms): 709 s on 16 vCPUs (Intel Xeon)."]}